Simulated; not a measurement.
{"material": "amorphous Si₄₈B₁₈Zn₁₈K₁₆ oxide", "nominal_atomic_percent": {"B": 7.23, "K": 6.43, "O": 59.84, "Si": 19.28, "Zn": 7.23}, "how_its_cells_were_made": "The learned potential PET-MAD-S 1.6 cooled 6 melts of about 100 atoms (starting temperature 4100 to 4400 K) at 110 to 120 K/ps, with its pressure corrected to DFT's, to 45% of their starting temperature, and then to 300 K in a few ps. VASP, in r²SCAN+rVV10 without spin, then relaxed each glass's atoms and volume at 0 K. Springs kept the hot anions from pairing. So fast a quench leaves more disorder than a real glass has, and the composition may really crystallise or unmix.", "caution": "Some of these results are doubtful; see the notes after them.", "cell": "Number 1 of 6. One cell's values scatter about the glass's.", "atoms_in_the_cell": {"B": 7, "K": 7, "O": 59, "Si": 19, "Zn": 7}, "structure": {"method": "A learned potential's quench, last relaxed in r²SCAN+rVV10 by our DFT code.", "cubic_cell_side_angstrom": 11.385, "positions_angstrom": {"B": [[10.82, 9.84, 6.94], [3.66, 0.99, 1.67], [4.03, 3.52, 1.59], [4.96, 0.26, 7.52], [3.58, 7.62, 0.59], [3.9, 4.9, 8.03], [10.72, 2.42, 1.53]], "K": [[1.82, 10.31, 11.2], [11.36, 10.44, 4.0], [4.82, 9.78, 2.55], [5.81, 6.14, 4.17], [8.22, 5.09, 9.37], [2.51, 4.67, 3.98], [6.28, 1.38, 10.62]], "O": [[1.88, 1.56, 7.52], [3.48, 2.4, 2.2], [8.11, 1.1, 2.15], [10.22, 6.5, 6.29], [0.18, 10.98, 6.97], [11.31, 8.65, 7.39], [0.76, 3.72, 8.61], [1.12, 3.57, 5.97], [0.85, 6.05, 2.19], [0.2, 8.65, 1.67], [0.27, 6.29, 8.5], [9.57, 3.17, 1.5], [4.74, 4.43, 2.27], [9.24, 7.54, 1.02], [4.17, 4.98, 9.37], [4.28, 8.6, 0.01], [1.44, 6.85, 6.19], [9.65, 8.05, 4.08], [3.72, 8.33, 8.11], [10.46, 2.06, 6.43], [4.75, 0.63, 1.06], [7.37, 8.8, 11.03], [4.36, 10.69, 6.88], [6.91, 7.93, 2.18], [7.85, 3.38, 3.48], [8.93, 10.91, 8.63], [8.17, 0.88, 6.5], [0.32, 0.6, 9.47], [0.52, 3.05, 1.52], [8.85, 0.38, 11.1], [8.31, 3.51, 6.1], [7.07, 9.9, 7.09], [8.92, 2.51, 8.55], [3.51, 6.97, 4.5], [10.67, 4.9, 10.58], [10.43, 9.36, 10.83], [2.65, 7.95, 1.55], [9.37, 10.09, 1.8], [1.3, 8.15, 3.86], [6.96, 6.29, 0.1], [4.37, 5.86, 7.19], [8.55, 5.63, 4.5], [10.66, 1.03, 1.57], [5.41, 8.06, 6.21], [6.09, 7.24, 8.69], [9.58, 9.95, 6.33], [1.8, 5.26, 10.45], [2.51, 9.2, 5.89], [6.82, 9.56, 4.49], [3.84, 6.29, 0.28], [7.02, 3.29, 0.92], [5.49, 1.17, 8.15], [0.62, 1.62, 4.25], [3.74, 3.7, 0.22], [2.26, 10.48, 8.36], [2.55, 0.25, 2.01], [3.18, 3.87, 7.51], [7.87, 7.59, 6.0], [10.35, 3.7, 4.4]], "Si": [[9.14, 7.01, 5.17], [3.15, 9.63, 7.31], [8.04, 2.74, 2.0], [10.19, 8.85, 0.91], [7.61, 7.62, 0.78], [1.72, 3.17, 7.44], [8.93, 2.26, 6.97], [1.25, 7.59, 2.33], [1.11, 0.26, 8.14], [6.81, 8.83, 5.89], [9.22, 0.28, 1.27], [11.34, 2.68, 5.22], [0.47, 5.04, 9.52], [4.95, 7.35, 7.59], [0.12, 7.06, 7.09], [3.36, 5.04, 10.77], [2.3, 7.75, 5.1], [8.42, 10.8, 7.13], [8.78, 4.05, 4.63]], "Zn": [[6.12, 4.96, 1.1], [8.7, 9.88, 10.18], [8.14, 8.91, 3.29], [0.04, 4.92, 0.95], [1.52, 1.71, 2.6], [5.69, 7.99, 10.33], [9.86, 1.11, 9.51]]}}, "density": {"method": "The volume that VASP's r²SCAN+rVV10 gave after the learned potential's quench.", "known_error": "It was 4% from the measured density (root mean square) in 45 oxide glasses and dense films.", "g_per_cm3": 2.57}, "thermal_conductivity": {"method": "Calculated by the harmonic theory of Allen and Feldman, in r²SCAN+rVV10 without spin, by our plane-wave PAW DFT code. That relaxed the cell's atoms again at its volume, to 0.003 eV/Å, and found its force constants by perturbation theory, at 500 eV and Γ. They were interpolated to 4×4×4 wavevectors, with the long-ranged forces of the Born charges. A mode's diffusivity sums its couplings to the others by the heat flux, and we gave that sum's delta function a Gaussian's standard deviation of 1.4 meV, which is four spacings of the lower half of the modes. The modes have Bose–Einstein statistics, and the structure is frozen at every temperature. Anharmonicity, the long free paths of sound waves, any electrons' heat and a film's interfaces are left out.", "known_error": "It usually reads low, and it failed its check on films. For about 55 bulk oxide glasses at room temperature, it gave a median 0.8 of the measured value, and 0.65 to 1.1 for eight in ten. About a quarter of those were measured as diffusivities, which we multiplied by our own heat capacities. For 19 oxide and nitride films the median was 0.8 too, but that range was 0.5 to 1.6, and it predicted the changes between one laboratory's films no better than assuming none. In–Zn and In–Ga–Zn oxides read 0.45 to 0.75, and no oxide of Hf or Zr could be checked. Other temperatures are nearly unchecked, and the cold values can be much lower still, as Si₃N₄'s was at 100 K.", "at_300_k_w_per_m_k": 0.571, "along_x_y_and_z_at_300_k_w_per_m_k": [0.51, 0.699, 0.503], "by_temperature_w_per_m_k": {"100 K": 0.342, "150 K": 0.433, "200 K": 0.494, "250 K": 0.538, "300 K": 0.571, "400 K": 0.617, "500 K": 0.647, "600 K": 0.667}}, "dielectric_response": {"method": "Perturbation theory in r²SCAN+rVV10 by our DFT code, on a shifted 2×2×2 mesh, with the ions' part from the harmonic modes at Γ. One soft mode can dominate that part in a cell.", "known_error": "These weren't themselves checked against measurements. In 356 oxide cells both constants were a median 2% above those of a method in VASP, whose static constant erred by about 25% against measured oxides. That one was 1.6 to 1.8 times too high for five of nine films with much La or Zr, and only 0.4 to 0.6 of the four highest measured constants, those of Nb₂O₅, SrTa₂O₆, LaLuO₃ and a bismuth borate.", "electronic_dielectric_constant": 2.3, "static_dielectric_constant": 6.23, "mean_born_charges_e": {"B": 1.99, "K": 1.2, "O": -1.6, "Si": 3.1, "Zn": 1.9}}, "notes_on_the_results": {"caution": ["In this cell, as last relaxed in r²SCAN+rVV10 by our DFT code, boron has only two neighbours within 2 Å at 1 of 7 sites. The learned potential's fast quench often leaves such atoms, which a real glass needn't have. In r²SCAN+rVV10, cells with them typically have a harmonic mode at 1,800 to 2,100 cm⁻¹, which cells without them lack."]}, "run_times": ["r²SCAN+rVV10 relaxation, perturbation theory with a field and Allen–Feldman sums in our DFT code (99 atoms): 524 s on 16 vCPUs (AMD EPYC)."]}